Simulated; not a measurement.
{"formula": "CaTi2Sb2O", "space_group": "P4/mmm", "property": "altermagnetism and spin splitting", "method": {"name": "r²SCAN", "program": "dft", "known_error": "Its classing of a given order agreed with a second analysis for all 137 antiferromagnets in our tests, so it is as sure as the calculated order and structure."}, "notes": ["These values belong to the calculated collinear order, which may well not be the real one, and another order would have others.", "In the calculated order, spins are opposed in half of the Ti–Ti pairs at 2.87 Å and in half at 4.06 Å. The real crystal's pattern can be another.", "The values leave out spin–orbit coupling.", "The remaining notes are on the crystal's structure and ground state.", "r²SCAN can give a metal moments that are too large, or that the real one lacks, and can choose the wrong order."], "caution": "The crystal's structure or ground state is in some doubt; see the notes after the results.", "values": {"is_altermagnet": false, "largest_spin_moment_within_a_sphere_μB": 0.45}, "structure": {"cell": {"a": 4.056, "c": 7.747}, "sites": [["Ca", "1a", 0, 0, 0], ["Ti", "2e", 0, 0.5, 0.5], ["Sb", "2h", 0.5, 0.5, 0.2357], ["O", "1b", 0, 0, 0.5]], "relaxed_in": "r²SCAN", "starting_structure": "a calculated one, made by putting other elements into a structure from the Materials Project or the Crystallography Open Database and relaxing it with the learned potential PET-OMat"}, "ground_state": {"method": "r²SCAN", "program": "dft", "energy_above_hull_meV_per_atom": 49, "magnetic_order": "antiferromagnetic"}, "notes_on_the_results": {"notes": ["It isn't an altermagnet, since a translation takes one spin's atoms to the other's, which makes the two spins' bands the same at every k-point. None of the orders that were searched is one.", "The remaining notes are on the crystal's structure and ground state.", "In its magnetic order, a distortion shifts atoms by up to 0.03 Å, which is averaged out in the structure that is given.", "The ground state's bands, in r²SCAN, touch or overlap only slightly, and that functional can close a real gap."]}}